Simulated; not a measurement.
{"formula": "ZnS", "space_group": "P3m1", "property": "spin–orbit splittings at the band edges", "method": {"name": "r²SCAN with spin–orbit coupling", "program": "dft", "known_error": "In our tests on 11 semiconductors with no atom heavier than tellurium, r²SCAN's split-off energies were typically 5% under the measured ones (in Carrier and Wei, arXiv:cond-mat/0403409), while its gaps are usually too narrow, and its spin splittings have had only one test against measurement (Sakano et al., arXiv:1205.3005)."}, "notes": ["The bands, and so the gap, were made self-consistent with spin–orbit coupling, with no atom moved.", "The remaining notes are on the crystal's structure and ground state.", "The gap in r²SCAN is typically 20 to 30% too narrow, by our tests."], "structure": {"cell": {"a": 3.811, "c": 68.496}, "sites": [["Zn", "1a", 0, 0, 0], ["Zn", "1a", 0, 0, 0.091], ["Zn", "1a", 0, 0, 0.2273], ["Zn", "1a", 0, 0, 0.3637], ["Zn", "1a", 0, 0, 0.4547], ["Zn", "1a", 0, 0, 0.591], ["Zn", "1a", 0, 0, 0.7273], ["Zn", "1a", 0, 0, 0.8637], ["Zn", "1b", "1/3", "2/3", 0.0455], ["Zn", "1b", "1/3", "2/3", 0.1818], ["Zn", "1b", "1/3", "2/3", 0.2728], ["Zn", "1b", "1/3", "2/3", 0.4092], ["Zn", "1b", "1/3", "2/3", 0.5455], ["Zn", "1b", "1/3", "2/3", 0.6818], ["Zn", "1b", "1/3", "2/3", 0.7728], ["Zn", "1b", "1/3", "2/3", 0.9091], ["Zn", "1c", "2/3", "1/3", 0.1364], ["Zn", "1c", "2/3", "1/3", 0.3183], ["Zn", "1c", "2/3", "1/3", 0.5001], ["Zn", "1c", "2/3", "1/3", 0.6364], ["Zn", "1c", "2/3", "1/3", 0.8183], ["Zn", "1c", "2/3", "1/3", 0.9546], ["S", "1a", 0, 0, 0.0341], ["S", "1a", 0, 0, 0.1251], ["S", "1a", 0, 0, 0.2615], ["S", "1a", 0, 0, 0.3978], ["S", "1a", 0, 0, 0.4887], ["S", "1a", 0, 0, 0.625], ["S", "1a", 0, 0, 0.7615], ["S", "1a", 0, 0, 0.8978], ["S", "1b", "1/3", "2/3", 0.0796], ["S", "1b", "1/3", "2/3", 0.2159], ["S", "1b", "1/3", "2/3", 0.3069], ["S", "1b", "1/3", "2/3", 0.4433], ["S", "1b", "1/3", "2/3", 0.5796], ["S", "1b", "1/3", "2/3", 0.7159], ["S", "1b", "1/3", "2/3", 0.8069], ["S", "1b", "1/3", "2/3", 0.9432], ["S", "1c", "2/3", "1/3", 0.1705], ["S", "1c", "2/3", "1/3", 0.3523], ["S", "1c", "2/3", "1/3", 0.5342], ["S", "1c", "2/3", "1/3", 0.6705], ["S", "1c", "2/3", "1/3", 0.8524], ["S", "1c", "2/3", "1/3", 0.9886]], "relaxed_in": "r²SCAN", "starting_structure": "a calculated one from the Materials Project"}, "values": {"r²SCAN_gap_without_the_coupling_eV": 2.71, "r²SCAN_gap_with_the_coupling_eV": 2.7, "valence_top_at": "Γ", "conduction_bottom_at": "Γ", "valence_spin_splitting_meV": 0, "valence_spin_splitting_coefficient_α_eV_Å": "under 0.05", "conduction_spin_splitting_meV": 0, "conduction_spin_splitting_coefficient_α_eV_Å": "under 0.05"}, "measured": ["Measured on ZnS (zinc blende, F-43m): band gap 3.7 eV.", "Measured on ZnS (zincblende, F-43m): band gap 3.68 eV (300 K).", "Measured on ZnS (β, zincblende, F-43m): band gap 3.84 eV."], "ground_state": {"method": "r²SCAN", "program": "dft", "energy_above_hull_meV_per_atom": 0, "magnetic_order": "none"}, "notes_on_the_results": {"notes": ["Without the coupling, the conduction edge at Γ has three levels within 159 meV. With it, the second pair of levels there lies 151 meV higher than the first, and the third 159 meV higher. The closest fit to one threefold level has a split-off energy of under 1 meV. That doesn't count as a value, since unrelated levels can fit so small an energy by chance.", "Without the coupling, the valence edge isn't a threefold level that lies clear of the other bands, so it gets no split-off energy.", "Spins at the valence edge: the band's two branches lie within 1 meV of each other. Near Γ they have no splitting that is linear in k, or one with a coefficient under 0.05 eV Å.", "Spins at the conduction edge: the band's two branches lie within 1 meV of each other. Near Γ they have no splitting that is linear in k, or one with a coefficient under 0.05 eV Å."]}, "run_times": {"this_property": ["r²SCAN+SOC single point with band energies (44 atoms, 36 k-points, with a search for the band edges over many further k-points): 2.4 min on 16 vCPUs (AMD EPYC)."]}}